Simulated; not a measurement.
{"formula": "Ba2CaUO6", "space_group": "C2/m", "property": "point defect", "of": {"defect": "La on Ba's site"}, "method": {"name": "r²SCAN supercell at one k-point, searched from several starting structures in PBEsol, corrected for its size, and set against HSE06's band edges", "program": "VASP 6.6.1, with our DFT code for the band edges and the permittivity, and pydefect 0.10.1 for the correction"}, "notes": ["Charges from +1 to −1 were calculated, in a supercell of 60 atoms whose images lie 10.6 Å apart. There, at one mean-value k-point, away from Γ, VASP relaxed 13 defect structures with PBEsol, and then, with r²SCAN, the best at each charge that the defect held. A relaxation stops, often at its first step in the second functional, once it is predicted to gain under 4 meV more in the first or 8 meV in the second, and that gain is counted. One that runs out of steps may have up to 50 meV left. The size correction (after Kumagai and Oba) uses a static permittivity of 14.0 to 19.5 by axis.", "The band edges are HSE06's, by our DFT code, 4.1 eV apart. Aligned by the mean electrostatic potential, HSE06's valence-band top lies 0.77 eV below r²SCAN's, and its conduction-band bottom 0.90 eV above r²SCAN's, whose gap is 2.44 eV with the supercell's settings. These values leave out spin–orbit coupling, which narrows the ground state's gap by 0.29 eV. Unless it is said below, a deep level stays put while those edges move, so its depth changes by that edge's shift.", "Each charge's spin was chosen at a k-point that splits degenerate levels, and in PBEsol unless another came close there, so a higher one may be the true one. Only the nearest neighbours are listed, so longer bonds may be left out.", "The remaining notes are on the crystal's structure and ground state.", "Where empty 5f levels set the gap, that in r²SCAN can be far narrower than a hybrid functional's, and we haven't tested it against measurement.", "With spin–orbit coupling a gap in r²SCAN is usually too narrow, so it needn't be nearer the real one than the gap without."], "caution": "Some of these results are doubtful; see the notes after them.", "values": {"stable_charges": null, "transition_levels": null}, "structure": {"cell": {"a": 10.617, "b": 6.117, "c": 6.193, "beta": 125.52}, "sites": [["Ba", "4i", 0.2502, 0, 0.7431], ["Ca", "2a", 0, 0, 0], ["U", "2d", 0, 0.5, 0.5], ["O", "4i", 0.2652, 0, 0.1902], ["O", "8j", 0.0413, 0.2621, 0.3063]], "relaxed_in": "r²SCAN", "starting_structure": "a calculated one from the Alexandria database"}, "ground_state": {"method": "r²SCAN", "program": "our DFT code", "energy_above_hull_meV_per_atom": 0, "magnetic_order": "none"}, "notes_on_the_results": {"notes": ["The defect's levels aren't settled, since at a charge of 0 and −1 a run didn't finish or didn't settle.", "The study goes on without counting those runs of the defect, so none of the numbers below is settled. As the Fermi level rises through the gap, the defect's charge goes from +1 to 0, then −1. (+1/0) lies 2.97 eV above the valence-band top and 1.14 eV below the conduction-band bottom. (0/−1) lies 3.20 eV above the valence-band top and 0.92 eV below the conduction-band bottom. A missing state could only deepen the donor level.", "At a charge of +1, it has 7 O at 2.47 to 3.14 Å, where Ba had 7 O at 2.68 to 3.10 Å. At a charge of 0, with one unpaired electron and 69% of the atoms' spin on one U, it has 7 O at 2.45 to 3.18 Å, where Ba had 7 O at 2.68 to 3.10 Å. At a charge of −1, with two unpaired electrons and 76% of the atoms' spin on three U, it has 6 O at 2.46 to 2.86 Å, where Ba had 7 O at 2.68 to 3.10 Å (of which 1 O is now 3.39 Å away).", "Formation energy, not settled: −0.59 eV with the Fermi level in mid-gap (−2.65 eV at the valence-band top and −0.59 eV at the conduction-band bottom), under the conditions of growth that favour the defect most, with chemical potentials, counted from the elements at 0 K, of −3.72 eV for La and −2.29 eV for Ba, in equilibrium with solid CaO from the Materials Project, solid La₃UO₇ from Alexandria and solid Ba₃CaU₂O₉ from Alexandria. Where the energy is below zero, the defect would form until it had moved the Fermi level.", "At a charge of 0 the defect can capture a hole from the valence-band top, which frees 2.97 eV. Its luminescence isn't settled, since its levels aren't, so these numbers are only for information. The atoms then move, by 1.6 amu^½ Å in mass-weighted distance, and give 0.61 eV to phonons, so the emission peaks at 2.37 eV. Of that relaxation, 0.26 eV is the correction for the cell's size, mostly for the ions' polarisation beyond it. The motion and its forces are only those within the cell. By the forces that set off that motion, the phonons' mean energy is 78 meV, and so the Huang–Rhys factor is 7.8. That makes the band 0.51 eV wide at half its height in the cold, and 0.54 eV at 300 K. The two states' parabolas cross 2.3 eV up, which is the classical barrier to capture without light. Any error in HSE06's gap passes into these energies.", "At a charge of 0 and −1 at least one starting structure didn't settle, or rearranged the whole cell, and is left out. Where La has a partly filled d or f shell, its levels are less sure, since r²SCAN misplaces such a shell. Much of the conduction-band bottom lies on U, whose 5f levels r²SCAN misplaces, so the defect's levels are less sure than usual.", "Another form of this crystal is 1 meV per atom lower, so this one may be unstable to a distortion that this supercell can't hold."], "on_the_method": {"known_error": "Twenty donors' levels were 0.15 eV from measured ones on average, but the seven deeper than 0.1 eV were 0.4 off and the worst 1.4; formation energies were 0.5 eV off for Schottky and Frenkel pairs, nearly all in halides, and a like calculation of neutral oxygen vacancies was 0.8 eV off."}}, "run_times": {"this_property": ["Our DFT code, r²SCAN single point (10 atoms, 60 k-points): 7 s on 4 vCPUs (Intel Xeon).", "Our DFT code, HSE06 single point with band energies (10 atoms, 60 k-points, bands at 7 k-points): 62 s on 16 vCPUs (Intel Xeon).", "Our DFT code, r²SCAN single point with band energies (10 atoms, 5×5×5 k-mesh, bands at 4 k-points): 13 s on 4 vCPUs (Intel Xeon).", "Our DFT code, r²SCAN DFPT Γ-point phonons, permittivity and Born charges with their ground state (10 atoms, 108 k-points, 288-point k-mesh for the field's response in a reduced basis, 768-point k-mesh for the sum of the electric susceptibility): 11 min on 16 vCPUs (Intel Xeon).", "pydefect, finite-size charge corrections, 14 runs: 2 to 3 s each on 4 vCPUs, summing to 35 s.", "Its runs, timed or not, include those on the perfect crystal, and any on an element, but not those behind its hull of competing phases."]}}